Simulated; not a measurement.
{"formula": "KPaTe2", "space_group": "R-3m", "property": "relaxed structure and formation energy", "method": {"name": "r²SCAN+rVV10", "program": "dft", "known_error": "On compounds of Pa to Cm in our tests, with or without rVV10, it missed over 50 measured formation enthalpies by 0.07 to 0.08 eV per atom and 147 volumes by 2.2% on average. Its competing phases and elements may have used any of our builds. Put on one zero, their energies agreed within 0.13 meV per atom in nine of ten, but about one magnetic run in fifty ended in another state."}, "notes": ["A learned potential took the relaxation's first steps, and DFT finished it. No distortion of lower symmetry was looked for, except any that an order of spins or orbitals brings, so the crystal may be unstable against one.", "The values with spin–orbit coupling rest on a further run, with no atom moved and the spins started along c. All the others leave it out. With Pa to Cm we haven't tested the coupling's effect on the formation energy against measurement, and it can differ much between functionals and between programs.", "The hull is built from a list of measured and predicted phases of these elements, in the same method. Most of those were relaxed by a learned potential and then loosely by DFT, which in a few left the potential's cell as it was.", "In our tests the cohesive energies of Th to Cm missed by up to 1 eV per atom.", "The states at the Fermi level are averaged over about 0.1 eV.", "The formation energy is relative to bcc K, tetragonal Pa and trigonal Te.", "Our list of phases has no other structure of this formula, so none was compared.", "Few compounds of Pa have been made, so a missing competing phase is likelier than usual.", "A partly filled 5f shell has several states in r²SCAN, and a calculation can end in one that is up to 0.1 eV per atom above the lowest, with another gap and another ranking of the magnetic orders. In our tests, r²SCAN's volumes for metals with moments on uranium, plutonium or americium ran from 6% too small to 15% too large.", "Protactinium has no stable isotope, so this crystal is radioactive.", "DFT can miss strong correlation in the 5f bands of protactinium, so the real states at the Fermi level may be quite different.", "r²SCAN+rVV10 can give a metal moments that are too large, or that the real one lacks, and can choose the wrong order."], "caution": "Some of these results are doubtful; see the notes after them.", "values": {"formation_energy_eV_per_atom": -1.147, "energy_above_hull_meV_per_atom": 17, "cohesive_energy_eV_per_atom": 4.34, "band_gap_eV": 0.0, "states_at_fermi_level_per_eV_per_atom": 0.39, "unenhanced_sommerfeld_coefficient_mJ_per_K2_per_mol_of_atoms": 0.93, "density_g_per_cm3": 6.19, "volume_Å3_per_atom": 35.21, "magnetic_order": "antiferromagnetic", "kind_of_order_is_decided_in_this_method": false, "net_moment_μB_per_formula_unit": 0.0, "formation_energy_with_spin_orbit_eV_per_atom": -1.135, "band_gap_with_spin_orbit_eV": 0.0, "states_at_fermi_level_with_spin_orbit_per_eV_per_atom": 0.49, "dimensions_of_bonding": 3, "is_polar": false, "nearest_neighbours_Å": {"Pa–Te": 3.14, "K–Te": 3.46}, "neighbours": {"K": "6 Te at 3.46 Å [KTe₆ octahedron, angles 79 to 101°]", "Pa": "6 Te at 3.14 Å [PaTe₆ octahedron]", "Te": "3 Pa at 3.14 Å and 3 K at 3.46 Å"}, "lowest_mixture_of_other_formulas": [{"formula": "K2PaTe3", "space_group": "C2/m", "share_of_atoms": 0.75, "formation_energy_eV_per_atom": -1.274, "structure_is_by_analogy": true}, {"formula": "Pa7Te12", "space_group": "P-6", "share_of_atoms": 0.185, "formation_energy_eV_per_atom": -1.039, "structure_is_by_analogy": true}, {"formula": "Pa7Te", "space_group": "Fm-3m", "share_of_atoms": 0.065, "formation_energy_eV_per_atom": -0.245, "structure_is_from": "Alexandria"}], "energy_above_that_mixture_meV_per_atom": 17}, "structure": {"cell": {"a": 4.411, "c": 25.078}, "sites": [["K", "3a", 0, 0, 0], ["Pa", "3b", 0, 0, 0.5], ["Te", "6c", 0, 0, 0.2402]], "relaxed_in": "r²SCAN+rVV10", "before_relaxation": {"source": "a calculated one from the Open Quantum Materials Database", "space_group": "R-3m", "cell": {"a": 4.397, "c": 25.62}, "sites": [["K", "3a", 0, 0, 0], ["Pa", "3b", 0, 0, 0.5], ["Te", "6c", 0, 0, 0.2389]]}}, "notes_on_the_results": {"notes": ["Through its 6 Te, Pa shares edges with 6 Pa. That count leaves out K.", "The moments on protactinium are the spins alone, without the orbital moment, which opposes the spin and is usually as large or larger. The real moments on protactinium, and their order, may be quite different, and in many such metals they vanish.", "The magnetic order is undecided, since the lowest states are too close to rank with confidence.", "The starting structure's symmetry leaves electrons in a partly filled degenerate level, so strains that split it were tried too, and led to this state.", "Spin–orbit coupling, which the search of orders leaves out, splits an f shell's levels by itself, so the real crystal may gain nothing by distorting.", "A distortion to a lower symmetry strains the crystal by up to 2.2%, which is averaged out in the structure that is given."]}, "run_times": {"relaxation_and_ground_state": ["The learned potential PET-MAD, first guess at the structure, which DFT may not use (4 atoms): 19 s on 4 vCPUs (AMD EPYC).", "r²SCAN+rVV10 single point, 5 runs (4 atoms): from 6 s (256 k-points, light settings) to 25 s (256 k-points, spin-polarised, light settings) on 4 vCPUs, summing to 72 s.", "r²SCAN+rVV10 single point, 10 runs (spin-polarised): from 9 s (8 atoms, 50 k-points, light settings) to 31 s (8 atoms, 363 k-points) on 16 vCPUs, summing to 2.7 min.", "r²SCAN+rVV10 relaxation, 5 runs (spin-polarised): from 36 s (4 atoms, 338 k-points, 4 steps) to 3.0 min (8 atoms, 1,024 k-points, 6 steps) on 16 vCPUs (Intel Xeon), summing to 9.1 min.", "r²SCAN+rVV10 single point, 3 runs (spin-polarised, light settings): from 23 s (4 atoms, 100 k-points) to 59 s (4 atoms, 256 k-points) on 4 vCPUs (Intel Xeon), summing to 2.2 min.", "r²SCAN+rVV10 single point (16 atoms, 64 k-points, spin-polarised, light settings): 29 s on 16 vCPUs (Intel Xeon).", "r²SCAN+rVV10 relaxation, 4 runs (spin-polarised): from 21 s (4 atoms, 288 k-points, 6 steps) to 95 s (16 atoms, 512 k-points, 2 steps) on 16 vCPUs, summing to 4.3 min.", "r²SCAN+rVV10 single point with band energies (8 atoms, 363 k-points, bands at 230 k-points, spin-polarised): 49 s on 16 vCPUs (AMD EPYC).", "r²SCAN+rVV10 single point with density of states (8 atoms, 98 k-points, 784-point k-mesh for the density of states, spin-polarised): 14 s on 16 vCPUs (AMD EPYC).", "r²SCAN+rVV10+SOC single point with density of states (8 atoms, 98 k-points, 784-point k-mesh for the density of states): 1.8 min on 16 vCPUs (Intel Xeon).", "Together these used 5.4 vCPU-hours."]}}